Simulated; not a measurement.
{"formula": "Ra2La2NiW2O12", "space_group": "R-3m", "property": "refractive index and optical absorption", "method": {"name": "r²SCAN+U by independent particles, moved to HSE06's gap, without excitons, local fields, phonons or spin–orbit coupling", "program": "dft", "known_error": "We have no test on magnets, and in our tests on 54 other crystals with direct gaps over 1.2 eV, it missed the refractive index measured below the gap by 3% on average."}, "notes": ["In a magnet one shift for all transitions is crude, and those within an ion's own shell, which colour many such crystals, are missing. If p, d or f levels of W form a band edge, spin–orbit coupling mixes them, which can brighten a weak or forbidden transition, though not one that parity forbids, and can shrink the spread between polarisations. r²SCAN+U misplaces the f levels of La, so the transitions from or to them are unreliable.", "The onsets share the error of HSE06's gap. In our tests on 44 magnetic insulators of 3d metals, HSE06 missed the measured gap, mostly an edge of absorption, by 0.7 eV on average, and was usually too wide.", "Coordinates of k are in the reciprocal axes of the conventional cell.", "The remaining notes are on the crystal's structure and ground state.", "Nearly all the compounds of Ra from which the hull is built are copies of like elements' compounds, so a missing competing phase is likelier than usual.", "In our tests on oxides of divalent Mn or Ni, the gap in r²SCAN with a U was mostly too narrow, by up to 1.8 eV.", "r²SCAN+U can choose the wrong magnetic order, or give one to a crystal that really has none."], "caution": "The crystal's structure or ground state is in some doubt; see the notes after the results.", "values": {"refractive_index_at_long_wavelengths": 2.16, "electronic_permittivity": 4.66, "refractive_index_at_589_nm": 2.22, "refractive_index_at_589_nm_by_polarisation": {"across c": 2.24, "along c": 2.17}, "birefringence_at_long_wavelengths": 0.062, "birefringence_at_589_nm": 0.071, "abbe_number": 28, "onset_of_direct_absorption_at_1_per_μm_eV": 4.26, "onset_above_band_gap_eV": 0.16, "onset_of_direct_absorption_at_10_per_μm_eV": 5.01, "direct_absorption_at_589_nm_per_μm": 0, "efficiency_of_an_ideal_solar_cell_0.5_μm_thick_by_direct_absorption_percent": 0.0}, "structure": {"cell": {"a": 5.694, "c": 27.953}, "sites": [["Ra", "6c", 0, 0, 0.1327], ["La", "6c", 0, 0, 0.2948], ["Ni", "3a", 0, 0, 0], ["W", "6c", 0, 0, 0.4166], ["O", "18h", 0.1546, 0.8454, 0.6294], ["O", "18h", 0.1641, 0.8359, 0.4485]], "relaxed_in": "r²SCAN+U (U = 2.4 eV on Ni and 3 eV on W)", "starting_structure": "a guess, made by putting other elements into another crystal's structure, with its cell estimated from like compounds, by learned potentials and a fit to DFT's volumes"}, "ground_state": {"method": "r²SCAN+U", "program": "dft", "energy_above_hull_meV_per_atom": 20, "magnetic_order": "ferromagnetic", "kind_of_order_is_decided_in_this_method": false}, "notes_on_the_results": {"notes": ["Every transition is moved up by 0.87 eV, which makes the least direct gap 4.10 eV, as in HSE06. That is also its band gap.", "The transition across r²SCAN+U's least direct gap, at the zone-boundary point k = (0.5, 0, 0.5), is forbidden or nearly so: its Kane energy 2|p|²/m is under 0.01 eV. The first transition at that point whose mean Kane energy is 1 eV or more lies 1.21 eV higher.", "Some polarisation reaches 1 per μm at 4.25 eV, and at 4.57 eV all of them do, a spread of 0.33 eV. By axis, it is first reached at 4.25 eV across c and 4.57 eV along c.", "Up to 11 eV, the mean ε₂, smoothed by 0.1 eV, has peaks of 0.82 at 4.5 eV and 8.2 at 6.2 eV.", "The remaining notes are on the crystal's structure and ground state.", "The magnetic order is undecided, since the lowest states are too close to rank with confidence."]}, "run_times": {"this_property": ["HSE06 single point with band energies (19 atoms, 25 k-points, bands at 3 k-points, spin-polarised): 48 s on 32 vCPUs (Intel Xeon).", "r²SCAN+U single point with independent-particle optics, 2 runs (19 atoms, 196 k-points, spin-polarised): 41 s (1 k-point for the optics, 79 empty bands) and 37 min (106 empty bands, k·p interpolation between the k-points) on 16 vCPUs (Intel Xeon).", "Together these used 11 vCPU-hours."]}}